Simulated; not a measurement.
{"formula": "AgCuS", "space_group": "Pnma", "property": "point defect", "of": {"defect": "Ag on Cu's site"}, "method": {"name": "HSE06 supercell at one k-point, with the atoms held where r²SCAN left them after a search in PBEsol, and corrected for its size", "program": "VASP 6.6.1, with our DFT code for the band gap and the permittivities, and pydefect 0.10.1 for the correction"}, "notes": ["Charges from +2 to −2 were calculated, in a supercell of 48 atoms whose images lie 10.3 Å apart. There, at one mean-value k-point, away from Γ, VASP relaxed 16 defect structures with PBEsol, and then, with r²SCAN, the best at each charge that the defect held. A relaxation stops, often at its first step in the second functional, once it is predicted to gain under 4 meV more in the first or 8 meV in the second, and that gain is counted. One that runs out of steps may have up to 50 meV left. The size correction (after Kumagai and Oba) uses a static permittivity of 12 to 22 by axis.", "Where Ag has a partly filled d or f shell, its levels are less sure, since its structures and spins come from semilocal functionals, and a hybrid too can misplace such a shell.", "An electron that might trap itself beside it wasn't sought. Only the nearest neighbours are listed, so longer bonds may be left out.", "The remaining notes are on the crystal's structure and ground state.", "A measured crystal that otherwise matches it is reported with a distortion to a lower symmetry, which the calculated one lacks.", "r²SCAN puts Cu's and Ag's filled d levels too high, so such a compound's gap is typically 0.6 to 1.1 eV too narrow, and can close."], "structure": {"cell": {"a": 8.156, "b": 3.98, "c": 6.577}, "sites": [["Ag", "4c", 0.0127, 0.25, 0.1787], ["Cu", "4c", 0.24, 0.25, 0.8015], ["S", "4c", 0.2268, 0.25, 0.4519]], "relaxed_in": "r²SCAN", "starting_structure": "a measured one from the Crystallography Open Database"}, "values": {"host_band_gap_eV": 1.22, "stable_charges": [0], "transition_levels": []}, "ground_state": {"method": "r²SCAN", "program": "our DFT code", "energy_above_hull_meV_per_atom": 17, "magnetic_order": "none"}, "notes_on_the_results": {"notes": ["VASP then ran HSE06 on two of the defect's structures and on the perfect cell, with the atoms held. Those are the states that were stable in r²SCAN or might become so, with any other spin that lay lowest in PBEsol but that neither of the two could hold, and the hybrid hasn't tested any other charge. The valence-band top is the perfect cell's highest level, moved by r²SCAN's step from its k-point to the true top, and the gap of 1.2 eV is HSE06's by our DFT code.", "The defect is neutral at every Fermi level, with no level found in the gap. No positive state was found to be stable in the gap. No negative state was found to be stable in the gap (though the crossing (0/−2) lies only 0.36 eV inside the conduction band).", "Counting from the valence-band top, the study from r²SCAN's energies, in the same gap, has no level in the gap.", "At a charge of 0, it has 3 S at 2.45 to 2.53 Å and 2 Ag at 2.91 Å, where Cu had 3 S at 2.24 to 2.30 Å and 2 Ag at 2.87 Å.", "The remaining notes are on the crystal's structure and ground state.", "The crystal's relaxation began in space group Pmc2_1 with 12 atoms in the primitive cell, and ended within 0.03 Å of the higher symmetry of space group Pnma."], "on_the_method": {"known_error": "This sort of defect wasn't checked systematically, but donors' levels deeper than 0.1 eV were 0.3 eV from measured ones on average, and anion vacancies' 0.5 eV."}}, "run_times": {"this_property": ["Our DFT code, r²SCAN single point (12 atoms, 54 k-points): 10 s on 4 vCPUs (AMD EPYC).", "Our DFT code, HSE06 single point with band energies (12 atoms, 72 k-points, bands at 2 k-points): 2.3 min on 16 vCPUs (AMD EPYC).", "Our DFT code, r²SCAN single point with band energies (12 atoms, 108 k-points, bands at 4 k-points): 13 s on 4 vCPUs (AMD EPYC).", "Our DFT code, r²SCAN DFPT Γ-point phonons, permittivity and Born charges with their ground state (12 atoms, 200 k-points, further k-points of its own for the field's response): 2.1 min on 16 vCPUs (AMD EPYC).", "pydefect, finite-size charge corrections, 15 runs: 2 to 4 s each on 4 vCPUs (AMD EPYC), summing to 44 s.", "Its runs, timed or not, include those on the perfect crystal, and the semilocal search for the defect's structures."]}}